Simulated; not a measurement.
{"formula": "Y3Ir2Pd", "space_group": "Cmmm", "property": "electric field gradients and quadrupole couplings", "method": {"name": "r²SCAN", "program": "our DFT code", "known_error": "These runs use's own PAW data, which differ from the ground state's."}, "notes": ["The gradients are for atoms at rest. Vzz is the tensor's principal value of largest size. A coupling is the size of eQVzz/h, for the isotope's tabulated quadrupole moment Q (Stone, IAEA, INDC(NDS)-0833, 2021). A site's number counts its element's sites in the structure's order.", "Spin–orbit coupling is left out, which can move the gradients at and beside Ir. In our tests it moved some heavy elements' by next to nothing, and Bi's in Bi₂Se₃ by over half."], "caution": "Some of these results are doubtful; see the notes after them.", "values": {"sites": {"Y1": {"Vzz_1e21_V_per_m2": -4.93, "asymmetry": 0.28}, "Y2": {"Vzz_1e21_V_per_m2": -2.81, "asymmetry": 0.28}, "Ir": {"Vzz_1e21_V_per_m2": -6.64, "asymmetry": 0.28, "Vzz_axis": "along c", "isotope": "191Ir", "quadrupole_coupling_size_MHz": 131, "highest_NQR_line_MHz": 66.4}, "Pd": {"Vzz_1e21_V_per_m2": -1.31, "asymmetry": 0.8, "isotope": "105Pd", "quadrupole_coupling_size_MHz": 20.9, "highest_NQR_line_MHz": 5.7}}}, "structure": {"cell": {"a": 4.926, "b": 14.773, "c": 3.357}, "sites": [["Y", "2a", 0, 0, 0], ["Y", "4i", 0, 0.3296, 0], ["Ir", "4j", 0, 0.1648, 0.5], ["Pd", "2c", 0.5, 0, 0.5]], "relaxed_in": "r²SCAN", "starting_structure": "a calculated one from the Alexandria database"}, "ground_state": {"method": "r²SCAN", "program": "our DFT code", "energy_above_hull_meV_per_atom": 7, "magnetic_order": "none"}, "notes_on_the_results": {"notes": ["By Löwdin's projections in our DFT code, Ir's d orbitals hold 8.16 electrons, and dxy + dx²−y² − (dxz + dyz)/2 − dz² is +0.07, with z along the axis of Vzz. These counts move charge from anions to cations, so they compare only between sites with like neighbours, and to about 0.03 electron. A positive imbalance makes Vzz more positive, but uneven p orbitals, which aren't counted, often outweigh it.", "The gradient at Pd is what is left of large parts that cancel. In our repeats of gradients over 0.3 × 10²¹ V/m² that passed our other checks, our DFT code's and VASP's sizes differed by over a quarter at 3 of 36 sites of Pd.", "The gradient at Ir is less sure than the known error says.", "At Y1, Y2 and Pd, a coarser mesh of k-points may change the gradient by up to a quarter, or by 0.04 × 10²¹ V/m² where it is small.", "Where the asymmetry is near 1, Vzz's sign and axis say little."]}, "run_times": {"this_property": ["Our DFT code, r²SCAN single point with electric field gradients (6 atoms, 3,264 k-points): 3.2 min on 4 vCPUs (Intel Xeon).", "Our DFT code, r²SCAN single point with electric field gradients on a coarser k-mesh as a check (6 atoms, 1,404 k-points): 47 s on 4 vCPUs (Intel Xeon).", "Our DFT code, r²SCAN single point (6 atoms, 720 k-points): 17 s on 4 vCPUs (AMD EPYC).", "Together these used 17 vCPU-minutes."]}}